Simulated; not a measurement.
{"formula": "BN2H7", "space_group": "Pbcn", "property": "effective masses", "method": {"name": "r²SCAN+rVV10 without spin–orbit coupling or phonons, as the bare bands' conductivity masses, averaged over each edge's carriers at 300 K", "program": "The DFT code and BoltzTraP2 26.3.1"}, "notes": ["A carrier's mass is the harmonic mean over directions.", "The distance to the next band is the least at one k-point, among the states within 0.1 eV of the edge.", "The remaining notes are on the crystal's structure and ground state.", "In a crystal of molecules, the gap in r²SCAN+rVV10 was typically 35 to 45% narrower than by G₀W₀ in our tests."], "caution": "Some of these results are doubtful; see the notes after them.", "structure": {"cell": {"a": 12.808, "b": 4.861, "c": 9.343}, "sites": [["B", "8d", 0.108, 0.1253, 0.1013], ["N", "8d", 0.1379, 0.1169, 0.9372], ["N", "8d", 0.1562, 0.3883, 0.8792], ["H", "8d", 0.035, 0.2848, 0.114], ["H", "8d", 0.0802, 0.0206, 0.88], ["H", "8d", 0.0824, 0.1084, 0.6338], ["H", "8d", 0.0928, 0.5031, 0.9075], ["H", "8d", 0.155, 0.3729, 0.7703], ["H", "8d", 0.1833, 0.204, 0.1683], ["H", "8d", 0.2077, 0.011, 0.9218]], "relaxed_in": "r²SCAN+rVV10", "starting_structure": "a measured one from the Crystallography Open Database"}, "values": {"electron_mass_mₑ": 0.75, "electron_masses_by_direction_mₑ": {"along b": 0.55, "along a": 0.86, "along c": 1.0}, "electron_density_of_states_mass_mₑ": 0.77, "effective_density_of_conduction_states_at_300_K_per_cm3": 1.7e+19, "conduction_bottom_at": "Γ", "distance_to_the_next_conduction_band_eV": 0.32, "hole_mass_mₑ": 6.4, "hole_masses_by_direction_mₑ": {"along a": 4.1, "along c": 8.6, "along b": 8.9}, "hole_density_of_states_mass_mₑ": 7.5, "effective_density_of_valence_states_at_300_K_per_cm3": 5.2e+20, "valence_top_at": "Γ", "distance_to_the_next_valence_band_eV": 0.0}, "ground_state": {"method": "r²SCAN+rVV10", "program": "dft", "energy_above_hull_meV_per_atom": 247, "magnetic_order": "none"}, "notes_on_the_results": {"notes": ["The remaining notes are on the crystal's structure and ground state.", "Its volume ends 7% smaller than in the measured structure from which it began. The calculation leaves out thermal and zero-point expansion."], "on_the_method": {"known_error": "We have no test on crystals of molecules or on bands as narrow as its holes', whose masses depend strongly on the functional, and whose real carriers often hop as small polarons."}}, "run_times": {"this_property": ["r²SCAN+rVV10 single point with band energies, 7 runs (80 atoms, 16 k-points): from 6 s (bands at 1 k-point) to 43 s (bands at 248 k-points) on 16 vCPUs (Intel Xeon), summing to 3.0 min.", "BoltzTraP2, band interpolation and Boltzmann transport (80 atoms, 10 bands, 479 irreducible k-points): 9 s on 4 vCPUs (Intel Xeon).", "Together these used 49 vCPU-minutes."]}}